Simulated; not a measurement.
{"formula": "SrCu2O3", "space_group": "Cmmm", "property": "orbital make-up of the electronic states", "method": {"name": "r²SCAN, with Löwdin's projections of the states", "program": "our DFT code", "known_error": "In our tests on 61 crystals, our DFT code and VASP agreed within 0.05 eV on a centre and 1 point on a share nine times in ten, but another choice of orbitals often changes a share by 10 to 60% of itself, and typically moves a centre by 0.1 eV, or by 0.3 for an early metal's d and 0.7 for a metal's p."}, "notes": ["Our DFT code projects the states on free atoms' orbitals, made orthogonal by Löwdin's method, and our own script averages over energy, so counts and shares are approximate.", "A shell's centre is the mean energy of the middle 80% of its filled states, over all its element's atoms, and its marks are the means around their 10% and 90% points. Its count includes its share of the bonds, so a formally empty shell has one too.", "What a shell has below the lowest energy that is counted, as in the 2s bands of N, O and F, is left out, so its count can be short.", "Energies are from the valence-band top, and states are counted down to −12 eV. A shell may have gaps between its marks, so its centre is a mean and needn't be a level. Weight in a distant band can pull a mark far out, and the centre too.", "The shares of the highest filled and the lowest empty state are means over any states that are degenerate with them. Those within 0.3 eV can differ, since a flatter band nearby can outweigh that state.", "The rest of the states lies in shells that aren't named, such as most elements' outer s, or in no orbital, as between the atoms. Most metals' empty p shells aren't projected on, so their neighbours' counts and shares take in part of that weight.", "The empty d shell of Sr is projected on for the shares, and not for the counts.", "The d shell of Sr is wide enough to take in part of the neighbours' states, so its weight in the filled states can be too high.", "The remaining notes are on the crystal's structure and ground state.", "The measured crystal that matches it was made under high pressure, and may be only metastable at normal pressure.", "r²SCAN can choose the wrong magnetic order, or give one to a crystal that really has none."], "caution": "The crystal's structure or ground state is in some doubt; see the notes after the results.", "structure": {"cell": {"a": 3.919, "b": 11.526, "c": 3.505}, "sites": [["Sr", "2a", 0, 0, 0], ["Cu", "4j", 0, 0.3347, 0.5], ["O", "2c", 0.5, 0, 0.5], ["O", "4j", 0, 0.1703, 0.5]], "relaxed_in": "r²SCAN", "starting_structure": "a calculated one from the Materials Project"}, "values": {"filled_shells": {"Cu 3d": {"electrons_per_atom": 9.2, "centre_eV": -2.62, "lower_mark_eV": -4.9, "upper_mark_eV": -1.0}, "O 2p": {"electrons_per_atom": 5.2, "centre_eV": -3.29, "lower_mark_eV": -5.8, "upper_mark_eV": -0.9}}, "shares_within_0.3_eV_of_the_valence_band_top_percent": {"O 2p": 56, "Cu 3d": 38, "Sr 4d": 1, "the rest": 6}, "shares_within_0.3_eV_of_the_conduction_band_bottom_percent": {"Cu 3d": 57, "O 2p": 32, "Sr 4d": 1, "the rest": 9}, "shares_of_the_highest_filled_state_percent": {"O 2p": 59, "Cu 3d": 36, "the rest": 5}, "shares_of_the_lowest_empty_state_percent": {"Cu 3d": 58, "O 2p": 29, "Sr 4d": 3, "the rest": 10}}, "ground_state": {"method": "r²SCAN", "program": "our DFT code", "energy_above_hull_meV_per_atom": 8, "magnetic_order": "antiferromagnetic"}, "notes_on_the_results": {"notes": ["The remaining notes are on the crystal's structure and ground state.", "The crystal's relaxation began in space group Pmmn with 12 atoms in the primitive cell, and ended within 0.03 Å of the higher symmetry of space group Cmmm.", "Without a U, the gap in r²SCAN of a compound with moments on an open d shell can be several times too narrow."]}, "run_times": {"this_property": ["Our DFT code, r²SCAN single point with density of states, 2 runs (24 atoms, 75 k-points, 605-point k-mesh for the density of states, spin-polarised): 67 to 73 s each on 16 vCPUs.", "Of these, the runs added for the analysis of the shells used 18 vCPU-minutes.", "Of these, the runs added for the analysis of the band edges used 19 vCPU-minutes."]}}